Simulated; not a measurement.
{"property": "capture of carriers at a defect's level", "host": "α-Al₂O₃", "formula": "Al2O3", "space_group": "R-3c", "defect": "C on a site of O next to Zr on a site of Al", "symbol": "C_O–Zr_Al", "level": "(-1/-2)", "method": "Every value is calculated by DFT, and not measured, in our plane-wave PAW DFT code. Each is under its method's name: the screened hybrid HSE06; DD-r²SCAN, which is r²SCAN with a share of 1/ε∞ = 0.322 of unscreened exact exchange; the middle-range hybrid HISS; or plain r²SCAN, whose gap is too narrow. The cell has 190 sites, on r²SCAN's lattice, with one mean-value k-point and smooth cutoffs centred on 510 eV (HSE06 and HISS) and 540 eV (DD-r²SCAN and r²SCAN). Each charge's start came from a search of many sites, shapes and spins in r²SCAN and HSE06, on an earlier build. HSE06 relaxed those starts. To find two states that a downhill path joins, one charge's structure is then given the other charge and relaxed. Each method relaxed both states at those spins, and followed each along the line through the minima, with closed shells kept unpolarised. Lower electronic states were searched for at both minima's structures, and not at the other points. The points take a looser SCF tolerance than the default, which moved a test's energy by under 0.2 meV. Where the carrier leaves its orbital on the defect, the difference of the two curves is extended as a straight line. Levels have Kumagai and Oba's correction (Phys. Rev. B 89, 195205), and count from that method's own band edges. The ions beyond the cell are added, as a second vibration that a point charge displaces, to the relaxation energies, Huang–Rhys factors, light, barriers and cross-sections. Cross-sections follow Alkauskas, Yan and Van de Walle (Phys. Rev. B 90, 075202), on each method's anharmonic curves. All take HSE06's electron–phonon coupling with the bands within 26 meV of the edge, uncorrected for the cell's charge, and a point charge's Sommerfeld factor at HSE06's harmonic mean mass. That analysis is by our own code. There is no spin–orbit coupling, dispersion term, vibrational entropy or narrowing of the gap by vibrations.", "lab_check": {"result": "This kind missed most of the marks that were set before it was compared with measurements. Only its levels passed. The figures are HSE06's, mostly for Si, Ge and GaN, and no gate oxide or silicon nitride was checked.", "levels": "Passed in HSE06 and DD-r²SCAN, and missed in the other two. 55 of 57 were found, and missed by 0.13 eV on average (10% of the gap), and by up to 0.67. DD-r²SCAN's missed by 0.13, HISS's by 0.18 and r²SCAN's by 0.28. Differences within a host missed by 0.14 eV, which is 90% of their mean size, though those over 0.2 eV had the right sign in 93% of pairs. The only three in oxides (Ga₂O₃ and ZnO) were all about 0.4 eV too shallow (34 to 71% of their depth). HSE06's gaps of GaN and AlN are 8% too narrow, and the other hybrids' 5 to 16% too wide. Oxides' gaps may be further off.", "relaxation_energies": "Missed. 20 were too large by 0.17 eV on average (53% of the measured mean), as an offset and not a factor, and the other hybrids' were larger still. In GaN about 0.07 eV of that comes from how the measured ones are defined. Changes within a host were good to 28%, and those over 0.1 eV had the right sign in 96% of pairs. Ten phonon energies were 37% too low, largely as they leave out the ions beyond the cell.", "light": "Missed. All 16 energies were too low, by 0.45 eV on average (17%; DD-r²SCAN's missed by 12% and HISS's by 11%) and by up to 1.3 in ZnO, though changes over 0.2 eV within a host all had the right sign. Ten widths in GaN were within 11% on average, but their order was unreliable.", "cross_sections": "Missed badly. 30 of 44 got a value. The 16 that release under three times their relaxation energy were off by a median factor of 10, and by up to 10⁵. The other 14 were off by a median factor of about 6,000, and by up to 10¹⁰ or more, nearly all too low, as were all 7 at attractive centres.", "barriers": "Missed. The cross-sections' own had a value for only 11, which missed by 0.02 eV on average, or as much as their size. Of the 16 classical barriers on the curves, 8 were under 0.1 eV, and the rest were 0.12 to 2.3 eV. So a high barrier or a small cross-section here doesn't show that the real capture is slow."}, "known_error": "A random sample, of 69 levels of 25 defects, was repeated in HSE06 in a cell about twice as large, at one k-point. In gaps over 2 eV the levels moved by 0.3% of the gap on average, the relaxation energies by 1.5% of their mean and the barriers by 5% of theirs. In narrower gaps those were 1.3%, 7% and 27%, the last mostly in a few cases. Cross-sections typically moved under twofold, but at worst by over 10⁵ (in Ge). By the later, fuller set of those repeats, about one in nine distances between the minima, and one in seven Huang–Rhys factors, moved by 10% or more. Searching 26 crossings in all coordinates changed their barriers by about 20% of their mean, and lowered 5 by over 0.1 eV. In a small cell, VASP's HSE06 repeated 172 sums of the two relaxation energies to 0.3% of their mean in the wider gaps, and to 0.5% in the narrower. In one more it ended in another electronic state, and was 55% higher. A barrier that rests on an extended curve is rough. Searching 61 defects again, with three times the random moves, found a lower state at 7 of their 183 stable charges (4%).", "definitions": "Q is the mass-weighted distance along the straight line from the higher charge's minimum (x = 0) to the lower's (x = 1). A charge's relaxation energy is its energy at the other's structure above its own minimum. Its phonon energy is from the cell's curvature along Q about that minimum, and its Huang–Rhys factor counts the phonons in its relaxation. A barrier on the curves is the least classical energy at which the two states meet, with the carrier at its band's edge. Tunnelling or a crossing off the line can make a real activation energy far lower, and a repulsive centre's field adds to it. Marcus's is (released − λ)²/4λ, for the mean relaxation energy λ, where the two are within twofold. A capture is inverted if it releases more than the final charge's relaxation energy. Light's energies are vertical ones, between the level and that band's edge. They're given where they lie in the gap and both charges keep the carrier on the defect, and don't show that it glows. A width is at half height, for a Gaussian. It takes one vibration along the line for all those in the cell, and so is narrower than they would give wherever soft and stiff ones both take part. A cross-section is for direct capture by many phonons alone, into one final structure, and is the coefficient over √(3kT/m), with the density-of-states mass. It leaves out capture through excited or hydrogen-like states, other vibrations, Auger capture and light, so a real one can be far larger. The carrier is taken to be in its band, though many oxides trap holes by themselves. A host's atom between the sites, with an empty site beside it, has sometimes just swung aside by about 1 Å, with its bonds whole. A small v is a vacancy.", "notes_with_values_in_HSE06_unless_they_name_another_method": ["Some of these results are doubtful; see the notes after them."], "band_gap_eV": {"HSE06": 8.11, "DD-r²SCAN": 10.15, "HISS": 9.45, "r²SCAN": 7.15}, "level_above_valence_band_eV": {"HSE06": 7.76, "DD-r²SCAN": 8.81, "HISS": 8.41, "r²SCAN": 7.04}, "distance_between_the_minima_u½Å": {"HSE06": 1.25, "DD-r²SCAN": 1.28, "HISS": 1.26, "r²SCAN": 1.24}, "longest_move_of_an_atom_Å": {"HSE06": 0.1, "DD-r²SCAN": 0.1, "HISS": 0.1, "r²SCAN": 0.11}, "part_of_each_relaxation_energy_from_ions_beyond_the_cell_eV": 0.39, "states": [{"charge": -1, "net_spin_μB": 0, "structure_in_HSE06": "One C lies on a 4-fold site of O, with 3 Al at 1.86 to 1.95 Å and 1 Zr at 1.96 Å. One Zr lies on a 6-fold site of Al, with 1 C at 1.96 Å and 5 O at 2.00 to 2.21 Å. Those two atoms are 1.96 Å apart.", "relaxation_energy_eV": {"HSE06": 1.1, "DD-r²SCAN": 1.15, "HISS": 1.15, "r²SCAN": 1.08}, "phonon_energy_meV": {"HSE06": 62, "DD-r²SCAN": 63, "HISS": 64, "r²SCAN": 62}, "Huang_Rhys_factor": {"HSE06": 15.0, "DD-r²SCAN": 16.0, "HISS": 15.0, "r²SCAN": 15.0}}, {"charge": -2, "net_spin_μB": 1, "structure_in_HSE06": "One C lies on a 4-fold site of O, with 3 Al at 1.84 to 1.92 Å and 1 Zr at 2.02 Å. One Zr lies on a 6-fold site of Al, with 1 C at 2.02 Å, 5 O at 2.11 to 2.25 Å and 1 Al at 2.70 Å. Those two atoms are 2.02 Å apart.", "relaxation_is_a_rough_one_from_an_extended_curve_in": "r²SCAN", "relaxation_energy_eV": {"HSE06": 1.09, "DD-r²SCAN": 1.15, "HISS": 1.15, "r²SCAN": 1.05}, "phonon_energy_meV": {"HSE06": 60, "DD-r²SCAN": 61, "HISS": 62, "r²SCAN": 60}, "Huang_Rhys_factor": {"HSE06": 15.0, "DD-r²SCAN": 16.0, "HISS": 16.0, "r²SCAN": 15.0}}], "electron_capture": {"reaction": "C_O–Zr_Al(-1) + e⁻ → C_O–Zr_Al(-2)", "centre": "repulsive", "energy_released_eV": {"HSE06": 0.35, "DD-r²SCAN": 1.33, "HISS": 1.04, "r²SCAN": 0.12}, "barrier_on_the_curves_eV": {"DD-r²SCAN": 0.01, "HISS": 0.0}, "Marcus's_barrier_eV": {"HSE06": 0.13, "DD-r²SCAN": 0.01, "HISS": 0.0, "r²SCAN": 0.21}, "emitted_light_eV": {"DD-r²SCAN": 0.18}, "absorbed_light_that_frees_the_carrier_eV": {"HSE06": 1.45, "DD-r²SCAN": 2.48, "HISS": 2.19, "r²SCAN": 1.2}, "direct_multiphonon_cross_section_at_300_K_cm²": {"HSE06": 6.7e-19, "DD-r²SCAN": 3.4e-17, "HISS": 3.3e-17, "r²SCAN": 2.6e-20}, "its_range_among_the_hybrids_in_decades": 1.7, "in_HSE06": {"coupling_eV_per_u½Å": 0.045, "coupling_taken_at": "C_O–Zr_Al(-2)", "Sommerfeld_factor_at_300_K": 0.011, "coefficient_at_300_K_cm³_per_s": 1.3e-11, "cross_section_cm²": {"150 K": 1.1e-19, "450 K": 2e-18}, "its_activation_energy_near_300_K_eV": 0.07}}, "hole_capture": {"reaction": "C_O–Zr_Al(-2) + h⁺ → C_O–Zr_Al(-1)", "centre": "attractive", "energy_released_eV": {"HSE06": 7.76, "DD-r²SCAN": 8.81, "HISS": 8.41, "r²SCAN": 7.04}, "barrier_on_the_curves_eV": {"HSE06": "over 2.5", "DD-r²SCAN": "over 2.5", "HISS": "over 2.5", "r²SCAN": "over 2.5"}, "Marcus's_barrier_eV": {"HSE06": "over 2.5", "DD-r²SCAN": "over 2.5", "HISS": "over 2.5", "r²SCAN": "over 2.5"}, "emitted_light_eV": {"HSE06": 6.67, "DD-r²SCAN": 7.67, "HISS": 7.26, "r²SCAN": 5.95}, "its_width_at_0_K_eV": {"HSE06": 0.69, "DD-r²SCAN": 0.7, "HISS": 0.7, "r²SCAN": 0.68}, "absorbed_light_that_frees_the_carrier_eV": {"DD-r²SCAN": 9.97}, "doubts_on_the_cross_section": "In HSE06 the capture releases over three times its relaxation energy, where one vibration gives far too little, and other routes usually take over. An attractive centre often captures much faster through its hydrogen-like states.", "direct_multiphonon_cross_section_at_300_K_cm²": {"HSE06": "under 1e-24", "DD-r²SCAN": "under 1e-24", "HISS": "under 1e-24", "r²SCAN": "under 1e-24"}, "in_HSE06": {"coupling_eV_per_u½Å": 0.039, "coupling_taken_at": "C_O–Zr_Al(-1)", "Sommerfeld_factor_at_300_K": 31.0}}, "agreement_between_methods": {"the_level_lies": {"in the gap's upper half": "HSE06, DD-r²SCAN, HISS and r²SCAN"}, "the_lower_barrier_on_the_curves_is": {"the electron's": "HSE06, DD-r²SCAN, HISS and r²SCAN"}, "the_electron's_capture_is": {"not inverted": "HSE06, HISS and r²SCAN", "inverted": "DD-r²SCAN"}, "the_hole's_capture_is": {"inverted": "HSE06, DD-r²SCAN, HISS and r²SCAN"}, "range_of_λ_among_the_hybrids_as_percent_of_its_mean": 5}, "atoms_in_HSE06": {"orbital_that_takes_the_carrier": "By Löwdin's projections at x = 0.5 and one k-point, which can make like atoms differ, it has 83% on Zr1 (mostly d), and 0% on the half of the atoms that is furthest from the defect.", "bonds_and_near_distances_that_change_most_Å_from_-1_to_-2": ["O1–Zr1 1.999 → 2.106", "Al2–O1 2.114 → 2.028", "O3–Zr1 2.166 → 2.247", "O2–Zr1 2.049 → 2.117", "C1–Zr1 1.959 → 2.018", "Al4–O6 1.993 → 2.048"], "columns": "atom | place at x = 0, in Å from the defect's middle | move to x = 1, in Å | moments at x = 0 and 1, in μB | Bader charges likewise", "nearest_atoms": ["C1 | -0.34 -0.58 0.71 | 0.01 -0.01 0.02 | 0.00 -0.01 | -2.54 -2.67", "Zr1 | 0.34 0.58 -0.71 | -0.02 0.07 -0.01 | 0.00 0.67 | 2.41 1.97", "Al1 | -2.04 -0.65 1.48 | 0.02 0.01 -0.02 | 0.00 0.00 | 2.54 2.53", "Al2 | 0.37 -2.12 -0.13 | 0.01 0.05 -0.03 | 0.00 0.01 | 2.54 2.53", "Al3 | 0.29 0.70 2.02 | 0.01 0.00 -0.04 | 0.00 0.01 | 2.55 2.54", "O1 | 1.24 -0.94 -1.65 | 0.00 -0.06 0.01 | 0.00 0.05 | -1.62 -1.68", "O2 | -1.48 0.88 -1.60 | -0.10 0.01 -0.01 | 0.00 0.05 | -1.64 -1.70", "O3 | 1.98 0.83 0.69 | 0.05 0.00 0.05 | 0.00 0.03 | -1.66 -1.69", "O4 | 1.40 2.29 -1.54 | 0.02 0.02 -0.01 | 0.00 0.01 | -1.67 -1.68", "O5 | -0.44 2.12 0.68 | -0.04 0.04 0.05 | 0.00 0.03 | -1.67 -1.69", "Al4 | -2.06 -0.68 -2.38 | 0.03 0.00 0.03 | 0.00 0.02 | 2.59 2.59", "O6 | -2.77 0.62 -3.72 | -0.01 0.01 -0.03 | 0.00 0.00 | -1.72 -1.73"]}, "curves_in_HSE06": {"columns": "x | Q in u½Å | the cell's energy in eV above its own minimum, of C_O–Zr_Al(-1) | of C_O–Zr_Al(-2). Brackets mark a point that the curve leaves out, as one charge's electrons are changing their state there or before it, and a dash one that wasn't obtained.", "points": ["-1.82 | -2.28 | 2.607 | –", "-1.35 | -1.69 | 1.407 | –", "-0.89 | -1.12 | 0.606 | –", "-0.44 | -0.55 | 0.145 | (1.321)", "0.00 | 0.00 | 0.000 | 0.700", "0.25 | 0.31 | 0.045 | 0.392", "0.50 | 0.63 | 0.179 | 0.173", "0.75 | 0.94 | 0.400 | 0.043", "1.00 | 1.25 | 0.705 | 0.000", "1.45 | 1.82 | 1.457 | 0.137", "1.94 | 2.43 | 2.573 | 0.594", "2.46 | 3.08 | 4.032 | 1.394", "3.00 | 3.76 | 5.902 | 2.593"]}, "host_crystal": {"primitive_cell_Å": ["-4.7596 0.0000 0.0000", "2.3798 -4.1219 0.0000", "-2.3798 1.3740 4.3321"], "supercell_matrix": [[-2, -3, -1], [0, 2, -1], [3, 0, -1]], "nearest_image_Å": 12.7, "means_over_directions_in_r²SCAN": {"optical_permittivity": 3.1, "static_permittivity": 10.1, "mean_longitudinal_optical_phonon_meV": 108}, "masses_of_one_band_and_valley_in_HSE06": {"electron": {"density_of_states": 0.38, "harmonic_mean": 0.38}, "hole": {"density_of_states": 2.1, "harmonic_mean": 0.9}}}, "notes_on_the_results": {"notes_with_values_in_HSE06_unless_they_name_another_method": ["This C_O–Zr_Al(-2) lies 0.33 eV above the lowest that was found at that charge, which is no longer the defect as it's named. The level between the two charges' lowest states is at 7.44 eV from the valence band's edge."]}, "run_times": ["HSE06 relaxation and search for lower electronic states in our DFT code, 4 runs (190 atoms): 20 to 34 s each on one H100.", "HSE06 in our DFT code: both charges' relaxations, the points of both curves, and the searches for lower electronic states (190 atoms): 160 s on one H100.", "HSE06 relaxation of the perfect supercell, and band edges in the primitive cell, in our DFT code (190 atoms): 22 s on one H200.", "HSE06 electron–phonon couplings with the band edges in our DFT code (190 atoms): 111 s on one H100.", "DD-r²SCAN in our DFT code: both charges' relaxations, the points of both curves, and the searches for lower electronic states (190 atoms): 224 s on one H100.", "DD-r²SCAN relaxation of the perfect supercell, and band edges in the primitive cell, in our DFT code (190 atoms): 14 s on one H200.", "HISS in our DFT code: both charges' relaxations, the points of both curves, and the searches for lower electronic states (190 atoms): 218 s on one H100.", "HISS relaxation of the perfect supercell, and band edges in the primitive cell, in our DFT code (190 atoms): 28 s on one H200.", "r²SCAN in our DFT code: both charges' relaxations, the points of both curves, and the searches for lower electronic states (190 atoms): 664 s on 32 vCPUs (AMD EPYC 9755).", "r²SCAN relaxation of the perfect supercell, and band edges in the primitive cell, in our DFT code (190 atoms): 12 s on 32 vCPUs (AMD EPYC)."]}